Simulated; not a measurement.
{"formula": "Rb2Pb2Ti2O7", "space_group": "P-3m1", "property": "refractive index and optical absorption", "method": {"name": "r²SCAN by independent particles, moved to HSE06's gap, without excitons, local fields, phonons or spin–orbit coupling", "program": "dft", "known_error": "In our tests on 54 crystals with direct gaps over 1.2 eV, it missed the refractive index measured below the gap by 3% on average, while Abbe numbers were about a quarter too high, and absorption near the edge was often only half the measured."}, "notes": ["If p, d or f levels of Pb form a band edge, spin–orbit coupling mixes them, which can shrink the spread between polarisations.", "The onsets share the error of HSE06's gap. In our tests on 35 oxides of early transition metals to which it gave over 4 eV, HSE06's gap was always wider than the measured one, mostly an edge of absorption, by 1.0 eV on average.", "The remaining notes are on the crystal's structure and ground state.", "In a wide-gap oxide of Ti, V, Nb, Ta, Mo or W, the gap in r²SCAN is typically 0 to 15% below the measured edge of absorption, by our tests.", "With spin–orbit coupling a gap in r²SCAN is usually too narrow, so it needn't be nearer the real one than the gap without."], "caution": "Some of these results are doubtful; see the notes after them.", "values": {"refractive_index_at_long_wavelengths": 1.92, "electronic_permittivity": 3.68, "refractive_index_at_589_nm": 1.98, "refractive_index_at_589_nm_by_polarisation": {"across c": 2.01, "along c": 1.91}, "birefringence_at_long_wavelengths": 0.085, "birefringence_at_589_nm": 0.101, "abbe_number": 22, "onset_of_direct_absorption_at_1_per_μm_eV": 4.58, "onset_above_band_gap_eV": 0.35, "onset_of_direct_absorption_at_10_per_μm_eV": 4.69, "direct_absorption_at_589_nm_per_μm": 0, "efficiency_of_an_ideal_solar_cell_0.5_μm_thick_by_direct_absorption_percent": 0.0}, "structure": {"cell": {"a": 6.017, "c": 8.226}, "sites": [["Rb", "2d", "1/3", "2/3", 0.413], ["Pb", "2d", "1/3", "2/3", 0.8672], ["Ti", "2c", 0, 0, 0.2243], ["O", "1a", 0, 0, 0], ["O", "6i", 0.1648, 0.8352, 0.7072]], "relaxed_in": "r²SCAN", "starting_structure": "a guess, made by putting other elements into another crystal's structure, and relaxing or resizing it with learned potentials"}, "ground_state": {"method": "r²SCAN", "program": "dft", "energy_above_hull_meV_per_atom": 0, "magnetic_order": "none"}, "notes_on_the_results": {"notes": ["Every transition is moved up by 0.68 eV, which makes the least direct gap 4.58 eV, as in HSE06. The band gap in HSE06 is 4.23 eV, and without phonons nothing is absorbed between the two.", "The transition across r²SCAN's least direct gap, at Γ, is allowed: its Kane energy 2|p|²/m is 4.01 eV, as a mean over polarisations (6.0 across c and 0.00 along c). That is summed over the 2 transitions within about 0.03 eV of the lowest.", "Some polarisation reaches 1 per μm at 4.58 eV, and at 4.87 eV all of them do, a spread of 0.29 eV. By axis, it is first reached at 4.58 eV across c and 4.87 eV along c.", "Up to 12 eV, the mean ε₂, smoothed by 0.1 eV, has peaks of 4.1 at 5.0 eV, 5.2 at 6.6 eV, 6.0 at 7.3 eV and 1.9 at 11.2 eV.", "Spin–orbit coupling, which is left out, narrows the least direct gap by 0.34 eV, and may move the onsets by as much."]}, "run_times": {"this_property": ["HSE06 single point with band energies (13 atoms, 18 k-points, bands at 3 k-points): 13 s on 16 vCPUs (Intel Xeon).", "r²SCAN single point with independent-particle optics (13 atoms, 100 k-points, 117 bands, k·p interpolation between the k-points): 50 s on 4 vCPUs (AMD EPYC).", "r²SCAN single point with independent-particle optics (13 atoms, 100 k-points, 1 k-point for the optics, 37 empty bands): 11 s on 4 vCPUs (AMD EPYC).", "Together these used 7.5 vCPU-minutes."]}}